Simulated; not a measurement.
{"formula": "Sc2O3", "space_group": "Ia-3", "property": "electronic permittivity and Born charges", "method": {"name": "HSE06 perturbation theory, with the ions held, on the structure from r²SCAN", "program": "our DFT code", "known_error": "In our tests of HSE06 on 19 crystals without moments, the electronic permittivity was typically 2% from the measured one, and at worst 35% too low."}, "notes": ["The indices and the reflectance, at normal incidence, hold well below the gap and above the vibrations, and the polarisability is by Clausius and Mossotti's relation.", "Tensors have x along a and y in the plane of a and b, and a Born tensor is that of the atom at its site's listed position, with a row for each direction of the field. An element's sites are numbered in the structure's order.", "The structure's stability wasn't tested in HSE06.", "The remaining notes are on the crystal's structure and ground state.", "The gap in r²SCAN is typically 20 to 30% too narrow, by our tests."], "caution": "The crystal's structure or ground state is in some doubt; see the notes after the results.", "values": {"electronic_permittivity": 3.91, "refractive_index": 1.98, "principal_refractive_indices": [1.978, 1.978, 1.978], "birefringence": 0.0, "reflectance_below_the_gap": 0.108, "electronic_polarisability_Å3_per_formula_unit": 6.99, "electronic_permittivity_tensor": [[3.91, 0, 0], [0, 3.91, 0], [0, 0, 3.91]], "born_charges_e": [{"site": "Sc1", "mean": 3.77, "tensor": [[3.77, -0.49, -0.4], [-0.4, 3.77, -0.49], [-0.49, -0.4, 3.77]]}, {"site": "Sc2", "mean": 3.65, "tensor": [[3.51, 0, 0], [0, 3.54, 0.33], [0, 0.44, 3.9]]}, {"site": "O", "mean": -2.45, "tensor": [[-2.34, 0.05, 0.25], [0.06, -2.29, -0.31], [0.19, -0.2, -2.73]]}]}, "measured": ["The measured refractive index is 1.994, for light of 589.3 nm, by refraction through a prism, on a single-crystal fibre (Medenbach et al., Journal of Optics A: Pure and Applied Optics, 2001).", "An index that is measured with visible or near-infrared light lies above its long-wavelength limit, and the more so the nearer the light is to the gap.", "Measured: electronic permittivity 4 (from n squared).", "Measured: electronic permittivity 4 (square of refractive index).", "Measured: refractive index 1.994 (at 589 nm).", "Measured: refractive index 1.9943 (single crystal, at 589.3 nm, small-prism refractometry).", "Measured: refractive index 1.91."], "structure": {"cell": {"a": 9.836}, "sites": [["Sc", "8a", 0, 0, 0], ["Sc", "24d", 0.2859, 0, 0.25], ["O", "48e", 0.0955, 0.1415, 0.6311]], "relaxed_in": "r²SCAN", "starting_structure": "a measured one from the Crystallography Open Database"}, "ground_state": {"method": "r²SCAN", "program": "our DFT code", "energy_above_hull_meV_per_atom": 0, "magnetic_order": "none"}, "notes_on_the_results": {"notes": ["The remaining notes are on the crystal's structure and ground state.", "Only estimates put some other structures of this formula higher, so one may still be lower. They rest partly on a stored DFT result in ABINIT's r²SCAN, shifted by a fit to the scale of our DFT code's r²SCAN, and partly on a structure that a learned potential relaxed, and DFT didn't."]}, "run_times": {"this_property": ["Our DFT code, HSE06 single point (40 atoms, 2×2×2 k-mesh): 68 s on 16 vCPUs (AMD EPYC).", "Our DFT code, HSE06 DFPT permittivity and Born charges with their ground state (40 atoms, 2×2×2 k-mesh): 5.0 min on 16 vCPUs (Intel Xeon).", "Together these used 97 vCPU-minutes."]}}